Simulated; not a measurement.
{"formula": "PtGeF6", "space_group": "C2/m", "property": "electric field gradients and quadrupole couplings", "method": {"name": "r²SCAN+rVV10", "program": "dft", "known_error": "In our tests on 74 crystals, 83 quadrupole couplings of various elements lay typically 10% from the measured ones, and within 25% four times in five, though small ones can be far off."}, "notes": ["The gradients are for atoms at rest. Vzz is the tensor's principal value of largest size. A coupling is the size of eQVzz/h, for the isotope's tabulated quadrupole moment Q (Stone, IAEA, INDC(NDS)-0833, 2021). A site's number counts its element's sites in the structure's order.", "Spin–orbit coupling is left out, which can move the gradients at and beside Pt. In our tests it moved some heavy elements' by next to nothing, and Bi's in Bi₂Se₃ by over half.", "The remaining notes are on the crystal's structure and ground state.", "In our tests on compounds of Rh, Ir, Pd, Pt or Au with oxygen or a halogen, the gap in r²SCAN+rVV10 was typically 30 to 50% narrower than HSE06's, which may itself be too wide.", "With spin–orbit coupling a gap in r²SCAN+rVV10 is usually too narrow, so it needn't be nearer the real one than the gap without."], "values": {"sites": {"Pt": {"Vzz_1e21_V_per_m2": null}, "Ge": {"Vzz_1e21_V_per_m2": -15.6, "asymmetry": 0.06, "Vzz_axis": "towards a neighbouring F", "isotope": "73Ge", "quadrupole_coupling_size_MHz": 73.9, "highest_NQR_line_MHz": 12.3}, "F1": {"Vzz_1e21_V_per_m2": 17.1, "asymmetry": 0.03}, "F2": {"Vzz_1e21_V_per_m2": 18.0, "asymmetry": 0.47}}}, "structure": {"cell": {"a": 8.929, "b": 5.308, "c": 4.56, "beta": 109.4}, "sites": [["Pt", "2a", 0, 0, 0], ["Ge", "2d", 0, 0.5, 0.5], ["F", "4i", 0.335, 0, 0.6142], ["F", "8j", 0.0959, 0.2535, 0.7921]], "relaxed_in": "r²SCAN+rVV10", "starting_structure": "a calculated one from the Alexandria database"}, "ground_state": {"method": "r²SCAN+rVV10", "program": "dft", "energy_above_hull_meV_per_atom": 48, "magnetic_order": "none"}, "notes_on_the_results": {"notes": ["In 10²¹ V/m², Vzz comes out as −52.6 (asymmetry 0.05) at Pt. That isn't given as a value, since it's what is left of large parts that cancel, on which our codes have disagreed.", "By Löwdin's projections, Ge's p orbital along the axis of Vzz holds 0.46 electrons, and the two across it 0.46 each on average. These counts move charge from anions to cations, so they compare only between sites with like neighbours, and to about 0.03 electron. In our tests an imbalance of under 0.2 electron followed the gradient poorly.", "The remaining notes are on the crystal's structure and ground state.", "The crystal's relaxation began in space group P-1 with 8 atoms in the primitive cell, and ended within 0.03 Å of the higher symmetry of space group C2/m."]}, "run_times": {"this_property": ["r²SCAN+rVV10 single point with electric field gradients (8 atoms, 392 k-points): 15 s on 4 vCPUs (AMD EPYC).", "r²SCAN+rVV10 single point (8 atoms, 392 k-points): 13 s on 4 vCPUs (AMD EPYC).", "Together these used 1.9 vCPU-minutes."]}}